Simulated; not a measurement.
{"material": "amorphous Al₆₀Zn₂₇P₁₃ oxide", "nominal_atomic_percent": {"Al": 24.05, "O": 59.92, "P": 5.21, "Zn": 10.82}, "how_its_cells_were_made": "The learned potential PET-MAD-S 1.6 cooled 6 melts of about 100 atoms (starting temperature 3000 to 3700 K) at 66 to 81 K/ps, with its pressure corrected to DFT's, to 45% of their starting temperature, and then to 300 K in a few ps. VASP, in r²SCAN+rVV10 without spin, then relaxed each glass's atoms and volume at 0 K. Springs kept the hot anions from pairing. So fast a quench leaves more disorder than a real glass has, and the composition may really crystallise or unmix.", "cells": 6, "density": {"method": "The volume that VASP's r²SCAN+rVV10 gave after the learned potential's quench.", "known_error": "It was 4% from the measured density (root mean square) in 45 oxide glasses and dense films.", "g_per_cm3": 3.45}, "thermal_conductivity": {"method": "Calculated by the harmonic theory of Allen and Feldman, in r²SCAN+rVV10 without spin, by our plane-wave PAW DFT code. That relaxed each cell's atoms again at its volume, to 0.003 eV/Å, and found its force constants by perturbation theory, at 500 eV and Γ. They were interpolated to 4×4×4 wavevectors, with the long-ranged forces of the Born charges. A mode's diffusivity sums its couplings to the others by the heat flux, and we gave that sum's delta function a Gaussian's standard deviation of 1.4 meV, which is four spacings of the lower half of the modes. The modes have Bose–Einstein statistics, and the structure is frozen at every temperature. Anharmonicity, the long free paths of sound waves, any electrons' heat and a film's interfaces are left out.", "known_error": "It usually reads low, and it failed its check on films. For about 55 bulk oxide glasses at room temperature, it gave a median 0.8 of the measured value, and 0.65 to 1.1 for eight in ten. About a quarter of those were measured as diffusivities, which we multiplied by our own heat capacities. For 19 oxide and nitride films the median was 0.8 too, but that range was 0.5 to 1.6, and it predicted the changes between one laboratory's films no better than assuming none. In–Zn and In–Ga–Zn oxides read 0.45 to 0.75, and no oxide of Hf or Zr could be checked. Other temperatures are nearly unchecked, and the cold values can be much lower still, as Si₃N₄'s was at 100 K.", "numerical_tests": "In tests on three to fourteen oxide cells each, other k-points, a higher cutoff or HSE06 moved the value at 300 K by under 2%. Twice the atoms moved Al₂O₃'s by 2%, and SiO₂'s by −1 ± 8%. VASP's force constants, with our own sum, agreed within 3% in two cells.", "at_300_k_w_per_m_k": 0.949, "its_standard_error_over_the_cells": 0.01, "by_cell_at_300_k_w_per_m_k": {"1": 0.961, "2": 0.931, "3": 0.908, "4": 0.973, "5": 0.996, "6": 0.922}, "thermal_diffusivity_at_300_k_mm2_per_s": 0.412, "by_temperature_w_per_m_k": {"100 K": 0.439, "150 K": 0.631, "200 K": 0.772, "250 K": 0.874, "300 K": 0.949, "400 K": 1.04, "500 K": 1.1, "600 K": 1.13}}, "minimum_thermal_conductivity": {"method": "Cahill and Pohl's formula, for comparison, with the speeds of sound from Voigt's averages of VASP's r²SCAN+rVV10 elastic constants. For those a learned potential proposed how the ions follow a strain.", "known_error": "For about 75 oxides and nitrides, the value at 300 K was a median 1.0 times the measured one, and 0.7 to 1.6 for eight in ten. Such cells' Young's moduli average about a fifth under the measured ones, so the speeds are probably a tenth low.", "longitudinal_and_transverse_speeds_km_per_s": [6.59, 3.51], "at_300_k_w_per_m_k": 1.2, "at_high_temperature_w_per_m_k": 1.5}, "thermodynamics": {"method": "Our harmonic sums over the same r²SCAN+rVV10 modes of our DFT code, at constant volume.", "known_error": "They weren't checked against measurements. They leave out anharmonicity, expansion, the glass transition and the configurational entropy.", "heat_capacity_j_per_g_k": {"100 K": 0.244, "150 K": 0.382, "200 K": 0.499, "250 K": 0.593, "300 K": 0.669, "400 K": 0.775, "500 K": 0.841, "600 K": 0.884}, "vibrational_entropy_at_300_k_j_per_k_and_mole_of_atoms": 15.9, "zero_point_energy_mev_per_atom": 87.3}, "vibrations": {"method": "Our sums over the same harmonic r²SCAN+rVV10 modes and Allen–Feldman diffusivities of our DFT code, with the cells pooled. A participation ratio is 1 where all atoms share a mode's energy equally.", "known_error": "They weren't checked against measurements. In four cells of various glasses, VASP's wavenumbers agreed within about 5 cm⁻¹ (root mean square). So small a cell describes the lowest band poorly, and overstates a localised mode's participation ratio.", "columns": ["per cent of the modes", "their mean diffusivity in mm²/s", "per cent of the conductivity at 300 K", "their mean participation ratio at Γ", "per cent of the infrared intensity at Γ, by the Born charges of every cell"], "by_wavenumber_per_cm": {"0 to 100": [6.3, 0.656, 14.9, 0.19, 0.7], "100 to 200": [14.7, 0.509, 26.2, 0.35, 2.3], "200 to 300": [13.6, 0.473, 20.9, 0.45, 3.7], "300 to 400": [12.5, 0.41, 15.0, 0.44, 7.0], "400 to 500": [11.3, 0.331, 9.5, 0.41, 9.6], "500 to 600": [10.2, 0.267, 5.8, 0.35, 12.1], "600 to 700": [9.7, 0.249, 4.2, 0.31, 16.8], "700 to 800": [6.8, 0.202, 1.9, 0.19, 13.7], "800 to 900": [5.6, 0.181, 1.1, 0.12, 11.9], "900 to 1000": [3.4, 0.108, 0.3, 0.07, 6.1], "1000 to 1100": [2.9, 0.075, 0.1, 0.06, 6.6], "1100 to 1200": [2.4, 0.122, 0.1, 0.06, 7.2], "1200 to 1300": [0.6, 0.117, 0.0, 0.04, 2.4]}}, "dielectric_response": {"method": "Perturbation theory in r²SCAN+rVV10 by our DFT code, on a shifted 2×2×2 mesh, with the ions' part from the harmonic modes at Γ. One soft mode can dominate that part in a cell, so these are medians over every cell.", "known_error": "These weren't themselves checked against measurements. In 356 oxide cells both constants were a median 2% above those of a method in VASP, whose static constant erred by about 25% against measured oxides. That one was 1.6 to 1.8 times too high for five of nine films with much La or Zr, and only 0.4 to 0.6 of the four highest measured constants, those of Nb₂O₅, SrTa₂O₆, LaLuO₃ and a bismuth borate.", "electronic_dielectric_constant": 2.82, "static_dielectric_constant": 7.77, "mean_born_charges_e": {"Al": 2.73, "O": -1.78, "P": 3.52, "Zn": 2.06}}, "run_times": ["r²SCAN+rVV10 relaxation, perturbation theory with a field and Allen–Feldman sums in our DFT code, 6 runs (97 to 102 atoms): 357 to 500 s each on 16 vCPUs (AMD EPYC)."]}